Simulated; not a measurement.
{"material": "amorphous SiO₂/largely crystalline HfO₂ with an oxide layer of 75% V and 25% Be", "family": "dipole layers between amorphous silica and largely crystalline hafnia", "design": {"dopant": "Be", "codopant": "V", "share": 75}, "added_cations_1e14_per_cm2": {"Be": 1.81, "V": 5.44}, "method": "Learned potentials made this structure. NEP89 quenched the two films, and PET-MAD relaxed them, and then, with every mass set to 25 u, melted the middle of the stack at 5000 K, held it at 3200 K for 4.5 ps, cooled it to 1400 K in 9 ps and then to 100 K, and relaxed it. r²SCAN at 500 eV (PAW, Γ point, dipole correction) then relaxed it for up to 12 steps, towards 0.12 eV/Å. Atoms tagged 0 stayed where the potentials put them, and those tagged 2 moved as one body. The undoped stacks' and crystalline oxides' values were calculated beforehand in the DFT code, with the same PAW files. A threshold shift is the vacuum step of a blank, which is the same stack with a layer of HfO₂, less this stack's.", "check_against_measurements": "This method missed its check: for six elements, differences between mean shifts were 0.32 V off, where 0.25 was allowed and predicting no change gives 0.44. That supports a large change's direction, and not its size. The other quantities are unchecked. No measured shift was compared for Be. No measured shift was compared for V.", "limits": "There is no silicon channel, gate metal or fixed charge, and the layer was put at the interface by hand. The potentials have no explicit long-range electrostatics. PET-MAD's energies favour large dipoles more than r²SCAN's do, so it probably exaggerates differences between layers. The slab's free faces can set its gap. The melt's height is fixed by an assumed volume for each oxide, which the added thickness mostly repeats.", "note": "This is one small glass. Its step scatters from glass to glass by 0.6 to 1.2 V, depending on the layer, so only the mean of many is a prediction. A state's shares are as the DFT code divides it among the atoms, and another division would give other shares.", "zero_of_the_shifts": "The blank only adds HfO₂ to HfO₂, which should shift nothing, yet its vacuum step lies 0.26 ± 0.05 V from that of the stack with no layer, for an unknown cause. So the zero of these shifts is unsure by about that much, and those from the blank were mostly more negative than the measured ones.", "threshold_shift_of_all_cells_V": {"mean": 0.0, "standard_error": 0.072, "cells": 127, "mean_from_the_stack_with_no_layer": 0.265}, "r2SCAN": {"vacuum_step_hafnia_less_silica_eV": -2.107, "slab_gap_eV": 1.921, "highest_filled_state_shares": {"O": 0.95, "Si": 0.02, "Hf": 0.0, "V": 0.0, "Be": 0.02}, "lowest_empty_state_shares": {"O": 0.24, "Si": 0.0, "Hf": 0.03, "V": 0.73, "Be": 0.0}, "threshold_shift_V": 0.488, "largest_force_left_eV_per_angstrom": 0.1, "dopants": {"Be": {"effective_coordination_number": 2.68, "oxygen_bond_angstrom": 1.546, "share_of_its_oxygens_on_Si": 0.67, "share_of_its_oxygens_on_Hf": 0.17}, "V": {"effective_coordination_number": 3.68, "oxygen_bond_angstrom": 1.719, "share_of_its_oxygens_on_Si": 0.29, "share_of_its_oxygens_on_Hf": 0.46}}, "Si_O_Si_bridges": 43, "oxygens_on_one_Si": 10, "O_O_bonds": 0}, "structure_from_the_learned_potentials": {"cell_angstrom": [10.5, 10.5, 30.0], "elements": "O O O O O O Si Si O Si Si O Si Si O O O Si O O O O O Si O Si O O O O O O Si O O Si Si Si O Si O O O O Si O O O Si O O Si Si Si O Si O O O Si O Si O O O Si O O O Si O O O Hf O Hf O O Hf O O O O O Hf Hf O O O O O O Hf O Hf O O O O Hf O O O O O O Hf Hf Hf Hf O O Hf O O O Hf Hf O O O Hf O O O Hf Hf Hf O Hf O O O Hf Hf O O Hf O O O O O Hf O V O O O V O O O V O Be O V O O O O O O V O Be O V", "tags": "0100101101011100000011111000011001011101100101010000111000100011111111112112211222121222121121121111222111121211222221222121222221211211121121111111111111111111111111111", "positions_angstrom": [[6.141, 8.973, 7.674], [8.168, 4.21, 14.14], [9.391, 1.949, 9.434], [10.166, 5.298, 6.628], [0.926, 7.603, 10.119], [6.963, 2.756, 8.786], [8.332, 3.223, 9.593], [10.249, 9.006, 13.713], [1.742, 6.793, 5.856], [3.985, 8.758, 10.892], [8.683, 5.002, 7.234], [9.1, 0.43, 11.475], [7.41, 4.05, 12.63], [2.508, 10.105, 13.153], [5.403, 3.307, 6.828], [3.148, 7.397, 8.033], [1.824, 9.548, 8.357], [3.17, 6.574, 6.628], [3.683, 3.306, 8.806], [4.172, 9.455, 9.423], [5.152, 9.164, 11.907], [8.75, 1.995, 13.639], [9.132, 6.481, 11.049], [3.97, 3.138, 10.443], [4.008, 7.143, 10.643], [0.199, 6.823, 6.378], [8.494, 9.266, 6.95], [4.538, 7.1, 5.9], [6.724, 8.22, 5.378], [2.503, 2.796, 11.099], [0.621, 2.525, 13.147], [7.877, 6.436, 7.012], [0.592, 8.653, 8.944], [2.699, 3.996, 13.331], [10.077, 9.801, 9.427], [9.055, 0.425, 9.878], [0.144, 7.004, 11.39], [6.422, 9.271, 12.867], [7.638, 0.006, 9.188], [7.604, 6.795, 11.522], [6.257, 9.097, 14.413], [3.407, 5.007, 6.88], [8.854, 4.558, 8.807], [1.122, 5.898, 12.053], [5.357, 8.448, 6.317], [7.061, 5.621, 12.49], [4.016, 9.436, 6.659], [4.983, 1.991, 10.95], [8.147, 7.855, 6.168], [7.968, 3.675, 6.548], [6.979, 1.038, 6.841], [7.304, 10.127, 7.662], [2.157, 2.587, 12.679], [5.069, 5.965, 10.199], [6.828, 0.413, 12.622], [4.506, 4.257, 7.795], [0.11, 7.644, 7.78], [5.345, 5.358, 8.708], [7.524, 8.247, 12.236], [3.329, 9.028, 8.107], [9.567, 7.525, 5.4], [6.842, 2.643, 7.176], [8.073, 3.557, 11.182], [8.933, 9.909, 13.874], [2.674, 9.351, 11.704], [8.474, 0.64, 12.931], [4.547, 4.622, 10.962], [1.245, 1.432, 16.166], [6.517, 6.714, 10.34], [1.724, 5.287, 13.445], [10.371, 8.274, 12.315], [1.03, 9.984, 13.783], [10.353, 3.498, 24.62], [5.135, 0.936, 17.158], [10.373, 10.496, 20.934], [10.352, 10.188, 23.094], [5.102, 9.07, 22.807], [6.742, 7.711, 20.59], [5.146, 6.357, 20.471], [5.101, 6.348, 22.608], [5.102, 3.818, 22.798], [6.85, 3.499, 24.617], [1.432, 2.742, 18.824], [8.602, 9.073, 22.801], [5.23, 1.333, 20.507], [6.852, 4.937, 23.088], [10.354, 6.304, 24.559], [10.35, 1.055, 24.571], [6.85, 5.208, 20.88], [1.601, 9.068, 22.802], [10.416, 5.251, 20.946], [3.342, 5.212, 20.91], [1.601, 7.596, 24.191], [6.889, 2.555, 20.777], [3.238, 3.909, 19.07], [8.603, 3.823, 22.805], [2.234, 7.746, 16.394], [3.554, 2.509, 17.533], [8.636, 5.212, 19.039], [6.832, 9.208, 19.138], [5.11, 1.097, 22.61], [8.602, 6.35, 22.605], [3.349, 8.744, 24.622], [6.829, 10.449, 20.908], [3.473, 7.746, 21.058], [5.376, 4.52, 15.183], [7.006, 3.854, 19.032], [1.602, 2.349, 24.196], [8.545, 6.646, 20.429], [5.101, 7.597, 24.194], [6.257, 9.621, 17.11], [10.425, 6.418, 17.234], [10.354, 4.935, 23.088], [3.352, 6.302, 24.563], [1.606, 6.345, 22.605], [10.35, 8.745, 24.618], [3.352, 10.182, 23.093], [10.189, 9.295, 19.193], [6.851, 6.305, 24.562], [6.852, 8.746, 24.62], [8.603, 1.103, 22.61], [1.527, 1.367, 20.499], [1.604, 3.816, 22.801], [3.33, 0.066, 16.929], [3.353, 3.496, 24.618], [3.353, 4.934, 23.088], [8.601, 7.6, 24.19], [5.103, 2.351, 24.192], [3.354, 1.054, 24.563], [8.596, 1.41, 20.509], [1.598, 1.096, 22.613], [8.502, 8.035, 18.89], [3.186, 10.348, 20.929], [6.852, 10.188, 23.095], [10.326, 3.99, 19.334], [8.756, 2.724, 18.948], [3.41, 9.223, 14.225], [8.602, 2.35, 24.197], [5.922, 1.896, 15.641], [1.276, 0.282, 18.798], [6.856, 1.056, 24.57], [10.384, 2.566, 20.83], [5.079, 4.855, 18.982], [1.613, 6.602, 20.513], [10.467, 9.11, 17.198], [0.418, 7.691, 16.417], [4.798, 7.864, 19.002], [6.262, 3.012, 13.029], [2.907, 1.176, 13.128], [9.882, 3.348, 14.311], [3.442, 2.43, 20.442], [1.651, 5.239, 19.0], [4.83, 7.568, 15.836], [2.143, 1.254, 17.427], [4.875, 10.3, 19.188], [5.854, 1.813, 12.154], [9.89, 3.012, 15.844], [6.587, 3.535, 15.373], [5.877, 2.068, 18.64], [10.381, 7.73, 20.532], [2.008, 8.313, 19.176], [8.522, 10.499, 19.045], [0.428, 4.873, 14.322], [2.71, 6.451, 14.099], [3.355, 7.724, 15.113], [10.228, 7.804, 14.806], [5.941, 8.769, 15.827], [7.121, 3.91, 16.962], [3.526, 8.882, 19.75]]}, "structure_after_r2SCAN": {"cell_angstrom": [10.5, 10.5, 30.0], "elements": "O O O O O O Si Si O Si Si O Si Si O O O Si O O O O O Si O Si O O O O O O Si O O Si Si Si O Si O O O O Si O O O Si O O Si Si Si O Si O O O Si O Si O O O Si O O O Si O O O Hf O Hf O O Hf O O O O O Hf Hf O O O O O O Hf O Hf O O O O Hf O O O O O O Hf Hf Hf Hf O O Hf O O O Hf Hf O O O Hf O O O Hf Hf Hf O Hf O O O Hf Hf O O Hf O O O O O Hf O V O O O V O O O V O Be O V O O O O O O V O Be O V", "tags": "0100101101011100000011111000011001011101100101010000111000100011111111112112211222121222121121121111222111121211222221222121222221211211121121111111111111111111111111111", "positions_angstrom": [[6.141, 8.973, 7.674], [8.291, 4.214, 14.102], [9.391, 1.949, 9.434], [10.166, 5.298, 6.628], [0.956, 7.592, 10.099], [6.963, 2.756, 8.786], [8.34, 3.221, 9.582], [10.3, 8.963, 13.692], [1.742, 6.793, 5.856], [4.016, 8.756, 10.887], [8.683, 5.002, 7.234], [9.127, 0.448, 11.478], [7.487, 4.066, 12.621], [2.557, 10.053, 13.161], [5.403, 3.307, 6.828], [3.148, 7.397, 8.033], [1.824, 9.548, 8.357], [3.17, 6.574, 6.628], [3.683, 3.306, 8.806], [4.172, 9.455, 9.423], [5.19, 9.2, 11.878], [8.808, 1.956, 13.708], [9.177, 6.453, 11.054], [4.004, 3.122, 10.435], [4.059, 7.14, 10.66], [0.199, 6.823, 6.378], [8.494, 9.266, 6.95], [4.538, 7.1, 5.9], [6.724, 8.22, 5.378], [2.544, 2.732, 11.083], [0.679, 2.488, 13.131], [7.877, 6.436, 7.012], [0.592, 8.653, 8.944], [2.775, 3.939, 13.292], [10.077, 9.801, 9.427], [9.057, 0.425, 9.88], [0.19, 6.983, 11.372], [6.469, 9.271, 12.825], [7.638, 0.006, 9.188], [7.648, 6.783, 11.511], [6.314, 9.048, 14.365], [3.407, 5.007, 6.88], [8.854, 4.558, 8.807], [1.17, 5.87, 12.029], [5.357, 8.448, 6.317], [7.113, 5.631, 12.513], [4.016, 9.436, 6.659], [5.045, 2.004, 10.958], [8.147, 7.855, 6.168], [7.968, 3.675, 6.548], [6.979, 1.038, 6.841], [7.304, 10.127, 7.662], [2.218, 2.53, 12.664], [5.094, 5.949, 10.202], [6.879, 0.415, 12.634], [4.506, 4.257, 7.795], [0.11, 7.644, 7.78], [5.345, 5.358, 8.708], [7.565, 8.258, 12.171], [3.329, 9.028, 8.107], [9.567, 7.525, 5.4], [6.842, 2.643, 7.176], [8.112, 3.559, 11.174], [8.987, 9.869, 13.858], [2.704, 9.318, 11.708], [8.527, 0.628, 12.948], [4.565, 4.607, 10.964], [1.432, 1.389, 16.072], [6.56, 6.658, 10.338], [1.82, 5.247, 13.394], [10.427, 8.27, 12.277], [1.09, 9.921, 13.812], [10.549, 3.35, 24.524], [5.308, 0.811, 17.077], [10.571, 10.353, 20.845], [10.548, 10.04, 22.999], [5.298, 8.922, 22.712], [6.939, 7.571, 20.516], [5.348, 6.225, 20.381], [5.297, 6.2, 22.513], [5.298, 3.67, 22.703], [7.046, 3.351, 24.522], [1.635, 2.609, 18.74], [8.798, 8.925, 22.706], [5.44, 1.221, 20.422], [7.048, 4.789, 22.993], [10.55, 6.156, 24.464], [10.546, 0.907, 24.476], [7.045, 5.074, 20.795], [1.797, 8.92, 22.707], [10.618, 5.108, 20.85], [3.534, 5.059, 20.818], [1.797, 7.448, 24.096], [7.088, 2.425, 20.697], [3.434, 3.782, 18.99], [8.799, 3.675, 22.71], [2.326, 7.6, 16.303], [3.752, 2.372, 17.464], [8.828, 5.079, 18.951], [7.015, 9.065, 19.06], [5.306, 0.949, 22.515], [8.798, 6.203, 22.51], [3.545, 8.596, 24.526], [7.016, 10.313, 20.817], [3.667, 7.595, 20.975], [5.498, 4.435, 15.177], [7.203, 3.724, 18.925], [1.798, 2.201, 24.101], [8.742, 6.505, 20.338], [5.297, 7.449, 24.099], [6.428, 9.49, 17.047], [10.537, 6.278, 17.148], [10.55, 4.787, 22.993], [3.548, 6.154, 24.468], [1.802, 6.197, 22.51], [10.546, 8.598, 24.523], [3.548, 10.034, 22.998], [10.368, 9.164, 19.101], [7.047, 6.157, 24.467], [7.048, 8.598, 24.525], [8.799, 0.955, 22.515], [1.718, 1.232, 20.404], [1.8, 3.668, 22.706], [3.497, -0.051, 16.814], [3.549, 3.348, 24.523], [3.549, 4.786, 22.993], [8.797, 7.453, 24.095], [5.299, 2.203, 24.097], [3.55, 0.906, 24.468], [8.789, 1.274, 20.415], [1.794, 0.948, 22.518], [8.682, 7.901, 18.812], [3.345, 10.18, 20.842], [7.048, 10.04, 23.0], [10.518, 3.85, 19.234], [8.95, 2.588, 18.862], [3.486, 9.161, 14.204], [8.798, 2.202, 24.102], [6.059, 1.801, 15.564], [1.459, 0.161, 18.697], [7.052, 0.908, 24.475], [10.58, 2.429, 20.736], [5.274, 4.726, 18.901], [1.811, 6.464, 20.416], [10.62, 8.984, 17.111], [0.511, 7.552, 16.321], [5.011, 7.749, 18.929], [6.356, 3.012, 13.044], [2.96, 1.125, 13.135], [9.985, 3.326, 14.306], [3.635, 2.282, 20.358], [1.853, 5.118, 18.899], [4.947, 7.477, 15.791], [2.329, 1.146, 17.331], [5.038, 10.188, 19.11], [5.918, 1.822, 12.16], [10.029, 3.001, 15.841], [6.711, 3.44, 15.301], [6.08, 1.934, 18.554], [10.585, 7.586, 20.419], [2.227, 8.171, 19.074], [8.712, 10.363, 18.962], [0.549, 4.838, 14.314], [2.849, 6.398, 13.994], [3.474, 7.641, 15.052], [10.267, 7.717, 14.738], [6.061, 8.66, 15.773], [7.309, 3.796, 16.879], [3.721, 8.755, 19.675]]}, "run_times": ["melt and quench of 2 cells with the learned potential PET-MAD, 64 runs (169 atoms): 3,076 to 5,686 s each on 4 vCPUs (AMD EPYC, Intel Xeon).", "r²SCAN relaxation, 127 runs (169 atoms): 107 to 1,197 s each on 16 vCPUs (AMD EPYC, Intel Xeon).", "HSE06 single point, 4 runs (169 atoms): 589 to 665 s each on 16 vCPUs (AMD EPYC)."]}